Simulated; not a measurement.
{"formula": "K3InCl6", "space_group": "P2_1/c", "property": "Bader charges", "method": {"name": "r²SCAN+rVV10, with Bader's analysis of the density", "program": "our DFT code", "known_error": "In our tests on over 100 crystals, our DFT code's and VASP's mean charges of an element differed by 0.01 e in the median, and by about 0.3 e at most, in perchlorates, where our DFT code's match a calculation with all the electrons."}, "notes": ["A Bader charge is not an oxidation state: in a salt it's usually smaller, and in an alloy it also counts how the atoms share the space.", "Our own script averages the atoms' charges, and gives any maximum of the density on a bond between two like atoms of a non-metal or metalloid to those atoms.", "The remaining notes are on the crystal's structure and ground state.", "The gap of a halide in r²SCAN+rVV10 is typically 25 to 35% too narrow, by our tests."], "caution": "The crystal's structure or ground state is in some doubt; see the notes after the results.", "structure": {"cell": {"a": 12.704, "b": 7.592, "c": 12.062, "beta": 108.43}, "sites": [["K", "4e", 0.0934, 0.0579, 0.3543], ["K", "4e", 0.317, 0.5664, 0.2634], ["K", "4e", 0.3184, 0.0723, 0.1148], ["In", "2a", 0, 0, 0], ["In", "2d", 0.5, 0, 0.5], ["Cl", "4e", 0.0971, 0.2158, 0.5995], ["Cl", "4e", 0.122, 0.5007, 0.3749], ["Cl", "4e", 0.1349, 0.6781, 0.6566], ["Cl", "4e", 0.3469, 0.2111, 0.3923], ["Cl", "4e", 0.3475, 0.7061, 0.006], ["Cl", "4e", 0.4993, 0.6378, 0.8074]], "relaxed_in": "r²SCAN+rVV10", "starting_structure": "a measured one from the Crystallography Open Database"}, "values": {"mean_charges_e": {"K": 0.87, "In": 1.75, "Cl": -0.73}, "mean_basin_volumes_Å3": {"K": 21.2, "In": 13.4, "Cl": 32.6}}, "ground_state": {"method": "r²SCAN+rVV10", "program": "our DFT code", "energy_above_hull_meV_per_atom": 0, "magnetic_order": "none"}, "notes_on_the_results": {"notes": ["The remaining notes are on the crystal's structure and ground state.", "Learned potentials relaxed some other structures of this formula and put them higher, and DFT didn't calculate them, so one may still be lower."]}, "run_times": {"this_property": ["Our DFT code, r²SCAN+rVV10 single point with Bader charges (40 atoms, 36 k-points): 34 s on 16 vCPUs (AMD EPYC)."]}}